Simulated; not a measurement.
{"material": "amorphous SiO₂/largely crystalline HfO₂ with an oxide layer of 50% Gd and 50% Ge", "family": "dipole layers between amorphous silica and largely crystalline hafnia", "design": {"dopant": "Ge", "codopant": "Gd", "share": 50}, "added_cations_1e14_per_cm2": {"Gd": 3.63, "Ge": 3.63}, "method": "Learned potentials made this structure. NEP89 quenched the two films, and PET-MAD relaxed them, and then, with every mass set to 25 u, melted the middle of the stack at 5000 K, held it at 3200 K for 4.5 ps, cooled it to 1400 K in 9 ps and then to 100 K, and relaxed it. r²SCAN in VASP at 420 eV (PAW, Γ point, dipole correction) then relaxed it for up to 12 steps, towards 0.12 eV/Å. Atoms tagged 0 stayed where the potentials put them, and those tagged 2 moved as one body. A threshold shift is the vacuum step of a blank, which is the same stack with a layer of HfO₂, less this stack's. The learned potential is poor for open 4f shells, so it melted Y in place of Gd, and only the DFT relaxation tells the two apart. There Gd is trivalent, with its 4f electrons held in the core, so their levels are left out of the gap. Our DFT code has no PAW file of Eu, Gd or Yb with 4f in the core, so VASP calculated these cells. The undoped ones are our DFT code's.", "check_against_measurements": "This method missed its check: for six elements, differences between mean shifts were 0.32 V off, where 0.25 was allowed and predicting no change gives 0.44. That supports a large change's direction, and not its size. The other quantities are unchecked. Measured with Gd alone, in other stacks: about −0.35 V from a cap of unknown dose, though +0.11 V without the gate's silicon overlayer (Caraveo-Frescas et al., Applied Physics Letters, 2012). No measured shift was compared for Ge.", "limits": "There is no silicon channel, gate metal or fixed charge, and the layer was put at the interface by hand. The potentials have no explicit long-range electrostatics. PET-MAD's energies favour large dipoles more than r²SCAN's do, so it probably exaggerates differences between layers. The slab's free faces can set its gap. The melt's height is fixed by an assumed volume for each oxide, which the added thickness mostly repeats.", "note": "This is one small glass. Its step scatters from glass to glass by 0.6 to 1.2 V, depending on the layer, so only the mean of many is a prediction. A state's shares are of its weight inside VASP's PAW spheres, and another division would give other shares.", "zero_of_the_shifts": "The blank only adds HfO₂ to HfO₂, which should shift nothing, yet its vacuum step lies 0.26 ± 0.05 V from that of the stack with no layer, for an unknown cause. So the zero of these shifts is unsure by about that much, and those from the blank were mostly more negative than the measured ones.", "threshold_shift_of_all_cells_V": {"mean": -0.28, "standard_error": 0.069, "cells": 125, "mean_from_the_stack_with_no_layer": -0.024}, "r2SCAN": {"vacuum_step_hafnia_less_silica_eV": -1.194, "slab_gap_eV": 3.792, "highest_filled_state_shares": {"Si": 0.0, "O": 0.95, "Hf": 0.05, "Ge": 0.0, "Gd": 0.0}, "lowest_empty_state_shares": {"Si": 0.04, "O": 0.49, "Hf": 0.03, "Ge": 0.37, "Gd": 0.07}, "threshold_shift_V": -0.601, "largest_force_left_eV_per_angstrom": 0.16, "dopants": {"Gd": {"effective_coordination_number": 4.91, "oxygen_bond_angstrom": 2.274, "share_of_its_oxygens_on_Si": 0.16, "share_of_its_oxygens_on_Hf": 0.68}, "Ge": {"effective_coordination_number": 3.92, "oxygen_bond_angstrom": 1.775, "share_of_its_oxygens_on_Si": 0.31, "share_of_its_oxygens_on_Hf": 0.31}}, "Si_O_Si_bridges": 43, "oxygens_on_one_Si": 10, "O_O_bonds": 0}, "structure_from_the_learned_potentials": {"cell_angstrom": [10.5, 10.5, 29.0], "elements": "Si O O Si O O Si O O O O O O O O O O O Si Si O Si O O O O Si Si O O Si O O Si Si O Si O Si Si O O O O Si Si O O O O O O O Si Si O O O Si Si Si O O Si O O O Si O O O Si O O O O Hf O O O O Hf O O O O Hf O O O O O O Hf O Hf O O Hf O O O O Hf Hf Hf Hf Hf O Hf Hf Hf Hf O Hf Hf Hf O Hf O O O O Hf O Hf O O O O O O O O O O Hf O O Hf O Hf O O O O O Ge Gd O O O O O Gd O Ge Ge Ge O O O O O Gd Gd", "tags": "0010011010001101100100001001101110110010011110000110110111001001011101011112112111121122221212222122122211212111212211221112211122121222112221121111111111111111111111", "positions_angstrom": [[9.808, 4.388, 6.008], [6.827, 3.411, 7.802], [9.581, 7.008, 12.068], [0.954, 9.727, 6.455], [6.502, 7.398, 5.459], [4.938, 6.833, 9.924], [2.952, 4.465, 9.139], [2.878, 5.903, 8.364], [8.515, 7.53, 9.793], [0.759, 0.532, 5.47], [5.803, 4.938, 6.011], [9.678, 7.114, 7.463], [6.481, 4.408, 10.131], [3.612, 1.568, 11.583], [9.866, 4.404, 7.623], [2.938, 8.26, 9.192], [9.626, 2.068, 12.043], [4.779, 7.23, 7.296], [6.358, 0.833, 6.443], [9.911, 0.702, 11.13], [8.28, 4.0, 5.614], [10.03, 7.358, 5.9], [0.396, 3.266, 5.515], [7.738, 0.859, 7.342], [4.854, 2.033, 14.891], [0.888, 8.255, 5.774], [6.811, 3.658, 6.205], [9.942, 7.192, 10.536], [2.658, 9.592, 11.273], [4.859, 0.7, 7.159], [0.046, 4.446, 9.043], [2.059, 6.896, 11.479], [6.11, 5.721, 12.35], [3.263, 0.778, 7.594], [5.832, 3.33, 9.095], [3.009, 4.605, 10.772], [3.914, 7.117, 8.639], [10.159, 9.804, 7.477], [5.246, 1.74, 11.568], [6.037, 6.415, 6.654], [4.265, 3.652, 8.621], [0.624, 4.464, 12.086], [5.759, 1.958, 10.009], [1.523, 3.79, 8.863], [2.046, 5.287, 11.898], [0.844, 1.93, 6.32], [7.196, 6.24, 7.813], [6.655, 10.052, 5.462], [10.175, 5.834, 5.333], [1.011, 0.97, 10.79], [0.11, 5.909, 9.749], [2.39, 1.992, 6.883], [0.476, 8.42, 10.2], [2.574, 0.636, 10.712], [7.415, 8.677, 5.856], [9.461, 10.012, 12.103], [9.652, 3.573, 10.042], [3.136, 0.819, 9.199], [9.21, 0.554, 7.989], [8.287, 7.394, 8.231], [9.787, 3.947, 18.985], [6.299, 2.237, 5.598], [8.869, 8.301, 5.212], [2.039, 8.271, 10.557], [10.222, 1.77, 7.52], [8.301, 4.28, 12.153], [5.842, 0.451, 12.336], [6.74, 4.341, 11.724], [7.6, 8.695, 7.499], [9.163, 0.58, 9.637], [2.43, 9.941, 7.123], [9.731, 3.627, 11.658], [6.339, 0.343, 20.138], [9.794, 5.42, 19.73], [6.352, 5.563, 20.098], [6.287, 9.085, 23.777], [6.307, 4.412, 18.265], [0.737, 8.406, 17.783], [2.789, 9.088, 23.779], [8.057, 0.493, 18.134], [9.756, 0.288, 20.192], [6.411, 9.652, 18.356], [3.837, 10.022, 14.094], [4.533, 6.682, 21.774], [9.813, 2.817, 20.179], [0.629, 3.378, 18.16], [4.532, 2.684, 23.35], [9.785, 6.646, 23.735], [1.035, 9.407, 21.965], [2.785, 3.833, 23.788], [4.533, 5.706, 18.198], [6.283, 1.391, 23.721], [6.254, 4.795, 16.192], [2.786, 0.022, 22.245], [1.028, 1.436, 21.765], [6.287, 0.022, 22.248], [4.531, 1.432, 21.765], [1.916, 7.419, 14.864], [9.787, 0.026, 22.251], [9.787, 9.09, 23.783], [8.339, 3.544, 18.343], [4.536, 9.405, 21.959], [8.036, 1.435, 21.769], [4.537, 7.938, 23.355], [1.074, 1.695, 19.704], [7.989, 1.749, 19.71], [1.033, 2.684, 23.355], [2.902, 4.438, 18.357], [6.28, 3.833, 23.778], [1.156, 7.042, 19.455], [7.986, 7.022, 19.577], [1.274, 2.947, 15.843], [8.038, 7.938, 23.356], [2.941, 8.1, 19.343], [6.284, 5.273, 22.254], [2.784, 5.274, 22.261], [4.556, 6.965, 19.721], [4.602, 3.191, 18.056], [1.036, 7.94, 23.36], [9.783, 1.394, 23.726], [9.849, 8.004, 19.91], [2.709, 0.37, 20.018], [5.659, 8.273, 17.108], [9.785, 5.276, 22.262], [8.039, 6.684, 21.773], [9.76, 9.605, 18.566], [8.152, 8.502, 18.116], [6.48, 8.513, 11.831], [8.036, 4.158, 21.968], [8.04, 9.407, 21.963], [2.754, 5.619, 20.125], [2.786, 6.645, 23.731], [0.72, 0.55, 18.116], [2.781, 1.391, 23.716], [1.035, 4.16, 21.973], [6.289, 6.642, 23.726], [6.659, 6.926, 16.035], [6.221, 8.16, 19.794], [4.531, 4.155, 21.963], [8.034, 2.687, 23.355], [9.783, 3.835, 23.787], [4.552, 1.711, 19.554], [2.744, 2.875, 19.68], [1.031, 6.687, 21.778], [8.565, 7.224, 15.254], [2.792, 4.055, 16.307], [2.471, 0.886, 16.265], [3.358, 6.946, 14.077], [0.23, 6.503, 15.943], [4.681, 0.262, 18.149], [6.526, 8.845, 14.397], [5.789, 3.128, 12.327], [4.254, 7.866, 12.74], [1.374, 5.876, 17.867], [4.602, 4.119, 14.962], [0.137, 4.421, 15.424], [5.467, 7.145, 11.547], [5.36, 9.501, 13.276], [3.41, 1.107, 14.784], [2.946, 5.334, 13.295], [2.153, 2.284, 14.189], [7.492, 6.128, 17.852], [4.75, 6.46, 15.002], [6.316, 2.84, 19.748], [8.425, 8.45, 13.147], [2.606, 9.852, 17.868]]}, "structure_after_r2SCAN": {"cell_angstrom": [10.5, 10.5, 29.0], "elements": "Si O O Si O O Si O O O O O O O O O O O Si Si O Si O O O O Si Si O O Si O O Si Si O Si O Si Si O O O O Si Si O O O O O O O Si Si O O O Si Si Si O O Si O O O Si O O O Si O O O O Hf O O O O Hf O O O O Hf O O O O O O Hf O Hf O O Hf O O O O Hf Hf Hf Hf Hf O Hf Hf Hf Hf O Hf Hf Hf O Hf O O O O Hf O Hf O O O O O O O O O O Hf O O Hf O Hf O O O O O Ge Gd O O O O O Gd O Ge Ge Ge O O O O O Gd Gd", "tags": "0010011010001101100100001001101110110010011110000110110111001001011101011112112111121122221212222122122211212111212211221112211122121222112221121111111111111111111111", "positions_angstrom": [[9.808, 4.388, 6.008], [6.827, 3.411, 7.802], [9.695, 7.082, 12.028], [0.954, 9.727, 6.455], [6.502, 7.398, 5.459], [4.953, 6.784, 9.882], [2.947, 4.459, 9.117], [2.878, 5.903, 8.364], [8.527, 7.512, 9.792], [0.759, 0.532, 5.47], [5.803, 4.938, 6.011], [9.678, 7.114, 7.463], [6.485, 4.461, 10.093], [3.68, 1.586, 11.555], [9.866, 4.404, 7.623], [3.007, 8.309, 9.189], [9.612, 2.155, 12.033], [4.779, 7.23, 7.296], [6.358, 0.833, 6.443], [9.97, 0.819, 11.099], [8.28, 4.0, 5.614], [10.03, 7.358, 5.9], [0.396, 3.266, 5.515], [7.738, 0.859, 7.342], [4.884, 2.103, 14.514], [0.888, 8.255, 5.774], [6.811, 3.658, 6.205], [9.996, 7.219, 10.479], [2.572, 9.677, 11.24], [4.859, 0.7, 7.159], [0.052, 4.454, 9.033], [2.05, 6.954, 11.38], [6.038, 5.731, 12.338], [3.263, 0.778, 7.594], [5.838, 3.356, 9.081], [3.017, 4.624, 10.74], [3.914, 7.117, 8.639], [10.159, 9.804, 7.477], [5.308, 1.765, 11.532], [6.037, 6.415, 6.654], [4.265, 3.652, 8.621], [0.624, 4.542, 12.013], [5.811, 1.984, 9.98], [1.519, 3.777, 8.854], [2.037, 5.353, 11.816], [0.844, 1.93, 6.32], [7.196, 6.24, 7.813], [6.655, 10.052, 5.462], [10.175, 5.834, 5.333], [1.046, 1.169, 10.736], [0.153, 5.93, 9.702], [2.39, 1.992, 6.883], [0.484, 8.46, 10.059], [2.582, 0.72, 10.692], [7.415, 8.677, 5.856], [9.639, 10.107, 12.079], [9.616, 3.633, 10.033], [3.167, 0.846, 9.19], [9.21, 0.554, 7.989], [8.287, 7.394, 8.231], [9.873, 4.108, 18.415], [6.299, 2.237, 5.598], [8.869, 8.301, 5.212], [2.03, 8.344, 10.496], [10.222, 1.77, 7.52], [8.301, 4.39, 12.134], [5.921, 0.459, 12.254], [6.755, 4.402, 11.678], [7.6, 8.695, 7.499], [9.182, 0.624, 9.635], [2.43, 9.941, 7.123], [9.724, 3.714, 11.647], [6.415, 0.55, 19.539], [9.892, 5.579, 19.157], [6.421, 5.766, 19.515], [6.373, 9.294, 23.151], [6.395, 4.557, 17.752], [0.754, 8.504, 17.23], [2.875, 9.297, 23.153], [8.114, 0.652, 17.566], [9.804, 0.472, 19.582], [6.459, 9.838, 17.891], [3.798, 10.099, 13.97], [4.62, 6.891, 21.149], [9.91, 2.983, 19.602], [0.679, 3.484, 17.564], [4.618, 2.893, 22.725], [9.872, 6.855, 23.11], [1.122, 9.616, 21.34], [2.872, 4.042, 23.162], [4.638, 5.81, 17.649], [6.369, 1.6, 23.096], [6.399, 4.986, 15.686], [2.872, 0.231, 21.619], [1.114, 1.646, 21.14], [6.374, 0.232, 21.623], [4.618, 1.641, 21.139], [1.842, 7.66, 14.54], [9.873, 0.235, 21.626], [9.873, 9.299, 23.158], [8.422, 3.703, 17.782], [4.623, 9.614, 21.334], [8.122, 1.644, 21.144], [4.624, 8.147, 22.729], [1.148, 1.838, 19.089], [8.089, 1.934, 19.108], [1.119, 2.893, 22.73], [3.002, 4.625, 17.809], [6.367, 4.042, 23.152], [1.238, 7.206, 18.911], [8.047, 7.238, 19.051], [1.291, 3.141, 15.382], [8.125, 8.148, 22.73], [2.986, 8.266, 18.823], [6.37, 5.482, 21.629], [2.87, 5.483, 21.635], [4.704, 7.23, 19.024], [4.702, 3.346, 17.454], [1.122, 8.15, 22.735], [9.87, 1.603, 23.1], [9.888, 8.193, 19.33], [2.799, 0.557, 19.397], [5.456, 8.235, 17.07], [9.872, 5.485, 21.636], [8.125, 6.894, 21.148], [9.792, 9.747, 17.98], [8.141, 8.665, 17.485], [6.509, 8.519, 11.727], [8.123, 4.368, 21.343], [8.126, 9.616, 21.337], [2.841, 5.806, 19.528], [2.872, 6.854, 23.106], [0.756, 0.627, 17.567], [2.868, 1.6, 23.091], [1.121, 4.369, 21.348], [6.375, 6.852, 23.1], [6.63, 7.099, 15.733], [6.388, 8.399, 19.4], [4.617, 4.365, 21.338], [8.12, 2.896, 22.73], [9.869, 4.044, 23.162], [4.615, 1.898, 18.935], [2.809, 3.035, 19.059], [1.118, 6.896, 21.152], [8.52, 7.351, 14.904], [2.825, 4.244, 15.786], [2.454, 1.219, 15.91], [3.308, 7.09, 13.916], [0.145, 6.634, 15.537], [4.778, 0.44, 17.553], [6.446, 8.907, 14.351], [5.837, 3.168, 12.274], [4.23, 7.977, 12.559], [1.441, 5.996, 17.359], [4.725, 4.23, 14.528], [0.082, 4.551, 14.955], [5.465, 7.172, 11.485], [5.317, 9.552, 13.182], [3.38, 1.294, 14.414], [2.963, 5.448, 13.177], [2.137, 2.404, 13.716], [7.59, 6.262, 17.375], [4.7, 6.664, 14.838], [6.397, 3.005, 19.168], [8.432, 8.572, 12.988], [2.69, 9.949, 17.282]]}, "run_times": ["melt and quench of 2 cells with the learned potential PET-MAD, 64 runs (166 atoms): 2,104 to 4,694 s each on 4 vCPUs (AMD EPYC, Intel Xeon).", "r²SCAN relaxation in VASP, 128 runs (166 atoms): 551 to 18,823 s each on 16 vCPUs (AMD EPYC, Intel Xeon).", "HSE06 single point in VASP, 4 runs (166 atoms): 1,430 to 2,333 s each on 16 vCPUs (AMD EPYC, Intel Xeon)."]}